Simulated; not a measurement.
{"formula": "Sr3YS4", "space_group": "Cmmm", "property": "optical response and colour of a metal", "method": {"name": "r²SCAN+rVV10", "program": "dft", "known_error": "In our tests on 21 metals, its reflectance near 633 nm missed the measured one by 4 percentage points in the median, but by 19 to 28 in copper, TiN and AuAl₂, and in an earlier test by 38 in VN."}, "notes": ["The spectrum is that of independent particles, without local fields or spin–orbit coupling. The free electrons' damping isn't calculated, but taken as 0.1 eV. The transitions between bands are smeared by 0.1 eV, and their lifetimes, which would smooth peaks and dips, are left out.", "A reflectance is a flat surface's at normal incidence, and the colour is that of its mirror reflection in daylight. They and ε are means over polarisations. The film is free-standing and has that mean ε, and the sunlight is AM1.5G. The sphere is far smaller than the wavelength, and a value for a range is a mean over photon energy. The dip is the lowest clear local minimum from 390 to 750 nm, and its place is only rough.", "The lowest plasmon is taken as the first energy at which ε₁ rises through zero with an ε₂ under 2, or under 5 if that zero is sharp. The strongest peak of energy loss can lie far higher."], "structure": {"cell": {"a": 8.324, "b": 11.719, "c": 4.127}, "sites": [["Sr", "2a", 0, 0, 0], ["Sr", "4f", 0.25, 0.25, 0.5], ["Y", "2b", 0.5, 0, 0], ["S", "4h", 0.2659, 0, 0.5], ["S", "4i", 0, 0.2597, 0]], "relaxed_in": "r²SCAN+rVV10", "starting_structure": "a calculated one from the Alexandria database"}, "values": {"unscreened_plasma_energy_of_free_electrons_eV": 3.39, "least_unscreened_plasma_energy_over_polarisations_eV": 3.2, "polarisation_of_plasmon_and_onset": "along c", "lowest_plasmon_eV": 1.61, "interband_onset_eV": null, "width_of_clear_window_above_plasmon_eV": 2.32, "reflectance_percent": {"450 nm": 10, "550 nm": 6, "633 nm": 3, "650 nm": 3}, "permittivity_at_633_nm": {"ε1": 1.8, "ε2": 0.58}, "dip_in_reflectance": {"wavelength_nm": 690, "reflectance_percent": 2}, "interband_ε2": {"0.5 eV": 0.1, "0.75 eV": 0.05, "1 eV": 1.6, "1.25 eV": 0.9, "1.5 eV": 0.5, "2 eV": 0.43, "3 eV": 0.15, "5 eV": 3.8}, "colour_CIELAB": {"L*": 29, "a*": -1, "b*": -16, "C*": 16}, "sunlight_absorbed_by_an_opaque_piece_percent": 67, "daylight_through_a_10_nm_film_percent": 95, "width_of_hyperbolic_range_eV": 0.0, "absorption_of_a_small_sphere_in_water_um2_per_um3": {"400 to 700 nm": 2.4, "700 to 1350 nm": 29}, "mean_interband_ε2_from_800_to_2500_nm": 0.64}, "ground_state": {"method": "r²SCAN+rVV10", "program": "dft", "energy_above_hull_meV_per_atom": 36, "magnetic_order": "none"}, "notes_on_the_results": {"notes": ["The free electrons' plasma energy is 3.39 eV (3.4 along a, 3.2 along b and 3.6 along c). The plasmon is given for light polarised along c, where the crystal conducts best. With the transitions between bands, the lowest plasmon lies at 1.61 eV, where that polarisation's ε₁ rises through zero and ε₂, with the free electrons' part, is 0.40. By axis, the lowest plasmons are: 1.53 eV along a, 1.56 eV along b and 1.61 eV along c.", "Up to 8 eV, the mean ε₂ of the transitions between bands has local peaks of 1.5 at 1.1 eV, 4.5 at 4.7 eV and 7.0 at 6.9 eV. For light polarised along c, the ε₂ of the transitions between bands is already over 1 at 0.3 eV, the lowest energy that is looked at, so no onset is given. But it falls under 1 higher up. Counting only energies below 5 eV, it stays there longest from 0.32 eV, and that stretch ends at 3.93 eV. It stays under 1 from the plasmon up to 3.93 eV, which is a clear window of 2.32 eV.", "Between 0.5 and 5 eV, a small sphere of it in water absorbs with its most prominent peak at 1.24 eV, where its cross-section for each volume is 92 μm² per μm³ and ε is −3.5 + 0.78i for the polarisation that absorbs most. The sphere's plasmon needs ε₁ near −3.5 and a small ε₂.", "From 1.54 eV to 1.60 eV, ε₁ is negative for one polarisation and positive for another. But to count as hyperbolic it has to be larger in size than ε₂ in both, and no such range is 0.05 eV wide. Within that stretch it comes nearest at 1.59 eV, where ε is 0.34 + 1.1i along a, 0.23 + 0.75i along b and −0.13 + 0.41i along c."]}, "run_times": {"this_property": ["r²SCAN+rVV10 single point with independent-particle optics (8 atoms, 324 k-points, 110 bands, k·p interpolation between the k-points): 86 s on 4 vCPUs (AMD EPYC)."]}}